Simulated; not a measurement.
{"material": "A free film of polar orthorhombic (Pca2₁) Hf0.5Zr0.5O2 with (001) faces, 3 layers of cations thick, at its crystal's own lattice, with 1 × (OH⁻ added on the polarisation's positive face and H⁺ added on its negative one) in the cell", "series": ["A free film of polar orthorhombic (Pca2₁) Hf0.5Zr0.5O2 with (001) faces, at its crystal's own lattice, with 1 × (OH⁻ added on the polarisation's positive face and H⁺ added on its negative one) in the cell. What changes is the thickness.", "A free film of polar orthorhombic (Pca2₁) Hf0.5Zr0.5O2 with (001) faces, 3 layers of cations thick, at its crystal's own lattice. What changes is what cancels the polarisation's bound charge.", "A free film of a compound in the phase polar orthorhombic (Pca2₁) with (001) faces, 3 layers of cations thick, at its crystal's own lattice, with 1 × (OH⁻ added on the polarisation's positive face and H⁺ added on its negative one) in the cell. What changes is the compound."], "method": "Plane-wave PAW DFT in VASP 6.6.1, with static nuclei and a 600 eV cutoff, on a neutral periodic film of Zr3Hf3O13H2 with 14 Å of vacuum and a dipole correction. It was cut from the crystal's r²SCAN+rVV10 structure (indexed on a cell of 5.249, 5.038 and 5.061 Å at 90.0°, 90.0° and 90.0°), with a face of 5.038 × 5.249 Å at 90.0°. Hf and Zr fill alternate planes, which cross the film. Energies are on a 2×2 k-mesh that is shifted off Γ. Levels are on a 2×2 one with Γ, which can miss a band's edge, and so are HSE06's energies, as differences from r²SCAN+rVV10's. One-shot HSE06 is HSE06's energy and levels on r²SCAN+rVV10's orbitals, without self-consistency. There is no vibrational energy, substrate or electrode. The learned potential PET-MAD, with an electrostatic term of ours, relaxed 792 arrangements of a face on 1 cut of the crystal, with the inside held, and then 48 whole films. It also relaxed 2 starts made from the forms that like films take at another thickness or strain, in a smaller cell or in a like compound, or from its own with Hf and Zr exchanged. With steps from PET-MAD, r²SCAN+rVV10 relaxed 3 structures, and this is the lowest that keeps the phase. The others ended +0.00 and +0.01 eV from it. No larger cell was searched, and no other phase unless this film or a like one fell into it. Every atom was free, with no symmetry. The other functionals' values are single points on that structure and on its crystal's. By our own marks, a film keeps its phase if at most a twentieth of its middle layers' bonds break, as few are new, and as vectors they lie within 0.35 Å of the crystal's on average. A bond that moves by over 1.2 Å counts as broken.", "known_errors": ["We have no measured energy for this sort of ending.", "The crystals' ionisation energies in HSE06, one-shot or self-consistent, against 9 from photoemission on oxides and GaN: 7% off on average (our mark is 10%), and 3 are too large in size; the changes between them are 71% off (mark 50%), and 24 of 27 go the right way. This missed our marks.", "A search with twice the effort, from another seed, found a lower form, by over 0.02 J/m², in 3 of 34 films with an ending or moved ions that keep their phase. The largest gain was 0.09 J/m², or 8% of their mean surface energy.", "The records give the forms so found, but a film with no such start may have missed as much.", "With hydrogen on the faces, the levels depend on which of several nearly tied arrangements is lowest. In 33 of our first 94 watered films with several forms, those within 0.1 eV of each other differed by over 0.5 eV in the vacuum's step, and by up to 1.9 eV, or 30% of an ionisation energy.", "In PBEsol, Quantum ESPRESSO's energies for each area differ from VASP's by 1.1% on average, in 82 of our bare films.", "On average over the 306 of our bare Hf0.5Zr0.5O2 films that had both, one-shot HSE06 differs from self-consistent HSE06 by 0.2% in the energy for each area, +0.05 eV (+0.6%) in the ionisation energy and +0.13 eV (+2.4%) in the gap."], "doubts": ["Some of these results are doubtful; see the notes after them."], "thickness_at_the_crystal's_density_nm": 0.76, "r²SCAN+rVV10_phase": "Of the 28 bonds that its middle has as cut, it has broken 0, and it has made 0 new. As vectors they lie 0.20 Å from the crystal's. The coordination there is 6.6. So it keeps its phase.", "energies": {"about": "The film's energy over that of its crystal and the gases, for the area of its two faces, so it's their mean. The cell takes up 1 H2O, as free molecules at 0 K.", "surface_energy_J_per_m2": {"r²SCAN+rVV10": 1.466, "r²SCAN": 1.279, "PBEsol": 1.192, "LDA": 1.291, "one-shot HSE06": 1.207, "HSE06": 1.204, "spread_as_percent_of_the_main_value": 19}, "the_compound's_usual_phase": "monoclinic (P2₁/c)", "the_film's_energy_over_that_phase's_crystal_and_the_gases_meV_per_cation": {"r²SCAN+rVV10": 846.2, "r²SCAN": 759.0, "PBEsol": 711.4, "LDA": 754.3, "one-shot HSE06": 731.0, "HSE06": 729.3}, "its_own_crystal's_part_of_that_meV_per_cation": {"r²SCAN+rVV10": 39.3, "r²SCAN": 55.3, "PBEsol": 55.8, "LDA": 43.9, "one-shot HSE06": 66.7, "HSE06": 67.1}, "energy_of_the_change_from_the_bare_film_eV": {"for": "each pair of charges", "r²SCAN+rVV10": -3.56, "r²SCAN": -3.368, "PBEsol": -3.255, "LDA": -3.74, "one-shot HSE06": -3.14, "HSE06": -3.142, "methods_agree_on_the_sign": "yes"}}, "r²SCAN+rVV10_stress": {"about": "The film's stress beyond its crystal's, as the mean of its two faces. It's positive where a face would shrink, and x is along the cell's first axis.", "surface_stress_N_per_m": {"xx": 1.74, "yy": -0.63, "xy": -1.61}}, "r²SCAN+rVV10_polarisation": {"the_crystal's_bound_charge_by_formal_charges": "0.91 e on each face of the cell (55 μC/cm²), positive on the bottom", "opposite_charge_of_the_moved_ions_e": 1, "cations'_mean_shift_against_the_anions_along_x_y_and_the_normal_A": {"in_the_crystal": [0.0, 0.0, -0.289], "in_the_film's_middle": [-0.028, -0.001, -0.329]}, "about_that_shift": "The film's is the crystal's, plus the mean change in each middle cation's offset from the centre of the 8 anions that are its nearest in the unstrained crystal. ", "that_shift_in_the_middle_along_the_crystal's_as_percent_of_it": 114}, "levels_eV": {"the_top's_vacuum_over_the_bottom's": {"r²SCAN+rVV10": 0.29, "r²SCAN": 0.29, "PBEsol": 0.23, "LDA": 0.22, "HSE06": 0.31}, "about_the_edges": "Against the vacuum beside each face. The film's own edges are its last filled and first empty levels, wherever in the film they lie. The crystal's edges are those of the bulk, placed by the mean potential at the middle layers' cations, so they leave out surface states and confinement.", "the_film's_own_edges": {"r²SCAN+rVV10": {"top": {"ionisation_energy": 6.48, "electron_affinity": 2.89}, "bottom": {"ionisation_energy": 6.2, "electron_affinity": 2.61}, "gap": 3.59}, "one-shot HSE06": {"top": {"ionisation_energy": 7.27, "electron_affinity": 2.41}, "bottom": {"ionisation_energy": 6.99, "electron_affinity": 2.12}, "gap": 4.86}, "HSE06": {"top": {"ionisation_energy": 7.23, "electron_affinity": 2.48}, "bottom": {"ionisation_energy": 6.92, "electron_affinity": 2.17}, "gap": 4.75}}, "the_crystal's_edges": {"r²SCAN+rVV10": {"top": {"ionisation_energy": 7.24, "electron_affinity": 2.66}, "bottom": {"ionisation_energy": 6.96, "electron_affinity": 2.38}, "gap": 4.58}, "one-shot HSE06": {"top": {"ionisation_energy": 7.99, "electron_affinity": 2.17}, "bottom": {"ionisation_energy": 7.71, "electron_affinity": 1.88}, "gap": 5.83}, "HSE06": {"top": {"ionisation_energy": 7.97, "electron_affinity": 2.24}, "bottom": {"ionisation_energy": 7.67, "electron_affinity": 1.94}, "gap": 5.73}}, "change_in_the_crystal's_ionisation_energy_from_the_bare_film_as_the_faces'_mean": {"r²SCAN+rVV10": -0.41, "one-shot HSE06": -0.41, "HSE06": -0.44, "methods_agree_on_the_sign": "yes"}}, "r²SCAN+rVV10_structure": {"about": "Coordinations are Hoppe's effective ones, with their weighted bond lengths. An anion's charge is Bader's, with its hydrogens'. A face's anions are those down to 1.2 Å under its outer layer of cations.", "space_group_within_0.05_A": "P1", "its_cut_leaves_two_like_faces": false, "the_crystal": {"coordination": 6.8, "bond_A": 2.139, "bader_charge_e": 2.67, "anions": ["4 O on 3 cations at 2.11 Å, -1.33 e", "4 O on 4 cations at 2.18 Å, -1.34 e"]}, "layers_of_cations_from_the_top": {"coordination": [5.8, 6.6, 5.6], "bond_A": [2.106, 2.139, 2.085], "bader_charge_e": [2.63, 2.67, 2.63]}, "spacings_between_them_A": [2.477, 2.448], "their_changes_from_the_crystal's_percent": [-2.1, -3.3], "each_face's_anions_and_any_foreign_ones_inside": {"top": ["1 O on 2 cations at 2.00 Å, -1.24 e", "2 O on 3 cations at 2.16 Å, -1.34 e", "1 O on 4 cations at 2.16 Å, -1.32 e", "1 OH on 2 cations at 2.18 Å, -0.68 e"], "bottom": ["2 O on 2 cations at 2.00 Å, -1.29 e", "1 O on 4 cations at 2.23 Å, -1.35 e", "1 OH on 2 cations at 2.23 Å, -0.71 e"]}, "cell_A": [[5.038, 0.0, 0.0], [-0.002, 5.249, 0.0], [0.0, 0.0, 22.2]], "fractional_positions": {"H": "0.4130 0.6018 0.6844; 0.7127 0.9089 0.3156", "O": "0.5008 0.7224 0.6583; 0.4681 0.2312 0.6498; 0.0663 0.6320 0.5745; 0.9244 0.1302 0.5744; 0.5397 0.7663 0.5440; 0.4516 0.2578 0.5358; 0.9059 0.3819 0.4644; 0.0969 0.9019 0.4638; 0.5606 0.7445 0.4332; 0.4724 0.2369 0.4188; 0.1213 0.6028 0.3701; 0.9380 0.1358 0.3462; 0.5680 0.7825 0.3188", "Hf": "0.2850 0.9804 0.5982; 0.7348 0.0325 0.4873; 0.2610 0.9516 0.3762", "Zr": "0.6984 0.4598 0.5975; 0.2562 0.5439 0.4852; 0.7605 0.4740 0.3758"}}, "notes_on_the_results": {"doubts": ["The bare film that its change counts from is only metastable, 0.79 J/m² over one that has left the phase, in r²SCAN+rVV10."]}, "run_times": ["a crystal's r²SCAN+rVV10 relaxation in VASP, with steps from PET-MAD, 6 runs (12 to 24 atoms): 219 to 776 s each on 16 vCPUs (AMD EPYC, Intel Xeon).", "a search of the faces with the learned potential PET-MAD, 5 runs (18 to 21 atoms): 143 to 371 s each on 16 vCPUs (AMD EPYC, Intel Xeon).", "a film's r²SCAN+rVV10 relaxation in VASP, with steps from PET-MAD, 3 runs (21 atoms): 290 to 563 s each on 16 vCPUs (AMD EPYC).", "relaxations with the learned potential PET-MAD, 4 runs (18 to 21 atoms): 24 to 30 s each on 8 vCPUs (AMD EPYC, Intel Xeon).", "a film's single points in VASP, in r²SCAN+rVV10, r²SCAN, PBEsol and the LDA, with Bader's charges by critic2 (21 atoms): 197 s on 16 vCPUs (AMD EPYC).", "a film's one-shot HSE06 single point in VASP, after one in r²SCAN+rVV10, 2 runs (18 to 21 atoms): 119 to 154 s each on 16 vCPUs (AMD EPYC).", "a film's HSE06 single point in VASP, after one in r²SCAN+rVV10, 2 runs (18 to 21 atoms): 560 to 896 s each on 16 vCPUs (AMD EPYC).", "a crystal's single points in VASP, in r²SCAN+rVV10, r²SCAN, PBEsol and the LDA, with Bader's charges by critic2 (12 atoms): 192 s on 8 vCPUs (AMD EPYC).", "a crystal's one-shot HSE06 single point in VASP, after one in r²SCAN+rVV10, 3 runs (12 atoms): 125 to 210 s each on 8 vCPUs (AMD EPYC).", "a crystal's HSE06 single point in VASP, after one in r²SCAN+rVV10 (12 atoms): 576 s on 16 vCPUs (Intel Xeon).", "a crystal's single points in VASP, in r²SCAN+rVV10, r²SCAN, PBEsol and the LDA, with Bader's charges by critic2, 2 runs (12 atoms): 215 to 322 s each on 16 vCPUs (AMD EPYC).", "a crystal's HSE06 single point in VASP, after one in r²SCAN+rVV10, 2 runs (12 atoms): 929 to 1,308 s each on 32 vCPUs (AMD EPYC).", "a film's r²SCAN+rVV10 relaxation in VASP, with steps from PET-MAD, 2 runs (18 atoms): 250 to 322 s each on 8 vCPUs (AMD EPYC, Intel Xeon).", "a film's single points in VASP, in r²SCAN+rVV10, r²SCAN, PBEsol and the LDA, with Bader's charges by critic2 (18 atoms): 301 s on 8 vCPUs (Intel Xeon).", "a molecule's r²SCAN+rVV10 relaxation in VASP, and its single points in the other functionals (3 atoms): 457 s on 16 vCPUs (AMD EPYC)."]}